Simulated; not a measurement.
{"formula": "Ru2VSi", "space_group": "Fm-3m", "property": "relaxed structure and ground state", "method": {"name": "rVV10", "program": "VASP 6.6.1", "in_general": "The crystal is relaxed with density functional theory in VASP, a plane-wave PAW code, using rVV10, a nonlocal van der Waals functional, with spin. DFT starts from a learned potential's guess (PET-MAD or PET-OMat) where that lies near the starting structure, and from the starting structure too where the guess goes far. A few collinear magnetic orders are tried wherever a moment survives, and the relaxation keeps the starting symmetry unless such an order lowers it. All this is at 0 K, for perfectly ordered crystals, without zero-point energy, spin–orbit coupling or a Hubbard U. VASP gives the energies, forces and stresses, and our own optimiser moves the atoms and the cell, with the stress corrected for the finite cutoff.", "caveats": ["This functional's exchange is a GGA's, which makes a magnetic insulator's gap far too narrow, or closes it. In our test rev-vdW-DF2 gave NiCl₂ 1.0 eV, where HSE06 gave 4.2."]}, "notes": ["This functional's exchange is a GGA's, which makes a magnetic insulator's gap far too narrow, or closes it. In our test rev-vdW-DF2 gave NiCl₂ 1.0 eV, where HSE06 gave 4.2."], "values": {"volume_Å3_per_atom": 13.3, "density_g_per_cm3": 8.78, "formation_energy_eV_per_atom": -0.485, "band_gap_eV": 0.0, "magnetic_order": "antiferromagnetic", "net_spin_moment_μB_per_formula_unit": 0.0, "largest_atomic_spin_moment_μB": 0.79}, "structure": {"cell": {"a": 5.97}, "sites": [["Ru", "8c", 0.25, 0.25, 0.25], ["V", "4a", 0, 0, 0], ["Si", "4b", 0.5, 0.5, 0.5]], "relaxed_in": "rVV10", "starting_structure": "a calculated one from the Materials Project", "before_relaxation": {"space_group": "Fm-3m", "cell": {"a": 5.907}, "sites": [["Ru", "8c", 0.25, 0.25, 0.25], ["V", "4a", 0, 0, 0], ["Si", "4b", 0.5, 0.5, 0.5]]}}, "notes_on_the_results": {"notes": ["Relaxed Ru₂VSi: space group Fm-3m, 4 atoms in the primitive cell, 13.30 Å³ per atom, 8.78 g/cm³", "Neighbours: Ru has 4 V at 2.58 Å, 4 Si at 2.58 Å and 6 Ru at 2.98 Å. V has 8 Ru at 2.58 Å and 6 Si at 2.98 Å. Si has 8 Ru at 2.58 Å and 6 V at 2.98 Å.", "Formation energy: −0.485 eV per atom, from hcp Ru (space group P6_3/mmc), bcc V (space group Im-3m) and Si (space group Fd-3m).", "Magnetism: antiferromagnetic, with no net moment. Spins are opposed in 2/3 of the V–V pairs at 4.22 Å and in none at 5.97 Å. The spins form alternating (100) layers, 3.0 Å apart. The moments within atomic spheres, whose radii are about 0.4 of each atom's shortest bond and so grow with it, are V ±0.79 μB.", "This is the lowest state found from five collinear starts. On the structure relaxed from parallel spins, rougher runs with fewer k-points give the states these energies in meV per V, by the share of V–V pairs that are opposed: this order (2/3 at 4.22 Å and none at 5.97 Å), −13.2; parallel, 0; half at 4.22 Å and all at 5.97 Å, +1.4; 2/3 at 4.22 Å and 1/3 at 5.97 Å, +2.6. With each relaxed and with the full k-points, this state lies 11.3 meV per V below parallel spins. The list leaves out the state without moments, which lies at +58.", "Band gap (rVV10): none, so it is a metal. The density of states at the Fermi level, averaged over about 0.1 eV, is 0.61 per eV per atom."]}, "run_times": {"this_calculation": ["The learned potential PET-OMat, first guess at the structure, which DFT may not use (4 atoms): 7 s on 4 vCPUs (Intel Xeon).", "VASP, rVV10 single point, 8 runs: from 26 s (4 atoms, 5×5×5 k-mesh, spin-polarised, light settings) to 4.8 min (8 atoms, 1,372 k-points, spin-polarised) on 16 vCPUs, summing to 12 min.", "VASP, rVV10 single point (16 atoms, 128 k-points, spin-polarised, light settings): 4.0 min on 32 vCPUs (Intel Xeon).", "The learned potential PET-OMat, finite-difference Hessian to precondition DFT's relaxation, 3 runs: from 14 s to 15 s (both of those: 4 atoms) on 4 vCPUs (Intel Xeon), summing to 43 s.", "VASP, rVV10 relaxation, 4 runs (spin-polarised): from 1.8 min (4 atoms, 7×7×7 k-mesh, 3 steps) to 13 min (8 atoms, 1,372 k-points, 4 steps) on 16 vCPUs, summing to 23 min.", "VASP, rVV10 single point with band energies (8 atoms, 1,372 k-points, bands at 123 k-points, spin-polarised): 6.2 min on 16 vCPUs (AMD EPYC).", "Together these used 13 vCPU-hours."]}}